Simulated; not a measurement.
{"formula": "NiPt2Ag", "space_group": "R-3m", "property": "relaxed structure and formation energy", "method": {"name": "r²SCAN", "program": "our DFT code", "known_error": "On magnetic metals in our tests, it missed measured formation enthalpies by 0.08 eV per atom and volumes by 2% on average. Its competing phases and elements may have used any of our builds. Put on one zero, their energies agreed within 0.13 meV per atom in nine of ten, but about one magnetic run in fifty ended in another state."}, "notes": ["A learned potential took the relaxation's first steps, and DFT finished it. No distortion of lower symmetry was looked for, except any that an order of spins or orbitals brings, so the crystal may be unstable against one.", "The values with spin–orbit coupling rest on a further run, with no atom moved and the spins started along c. All the others leave it out. In our tests on six compounds, our DFT code and VASP differed by 0.01 eV per atom on average in the coupling's effect on the formation energy.", "The hull is built from a list of measured and predicted phases of these elements, in the same method. Most of those were relaxed by a learned potential and then loosely by DFT, which in a few left the potential's cell as it was.", "In our tests the cohesive energies of 22 transition metals missed by 0.4 eV per atom on average, and a compound carries its elements' errors in proportion.", "The states at the Fermi level are averaged over about 0.1 eV.", "The formation energy is relative to ferromagnetic fcc Ni, fcc Pt and fcc Ag.", "Our list of phases has no other structure of this formula, so none was compared.", "r²SCAN can give a metal moments that are too large, or that the real one lacks, and can choose the wrong order."], "structure": {"cell": {"a": 2.765, "c": 26.797}, "sites": [["Ni", "3a", 0, 0, 0], ["Pt", "6c", 0, 0, 0.2573], ["Ag", "3b", 0, 0, 0.5]], "relaxed_in": "r²SCAN", "before_relaxation": {"source": "a calculated one from the Alexandria database", "space_group": "R-3m", "cell": {"a": 2.777, "c": 27.104}, "sites": [["Ni", "3a", 0, 0, 0], ["Pt", "6c", 0, 0, 0.2569], ["Ag", "3b", 0, 0, 0.5]]}}, "values": {"formation_energy_eV_per_atom": -0.087, "energy_above_hull_meV_per_atom": 20, "cohesive_energy_eV_per_atom": 4.81, "band_gap_eV": 0.0, "states_at_fermi_level_per_eV_per_atom": 0.66, "unenhanced_sommerfeld_coefficient_mJ_per_K2_per_mol_of_atoms": 1.57, "density_g_per_cm3": 15.64, "volume_Å3_per_atom": 14.78, "magnetic_order": "ferromagnetic", "kind_of_order_is_decided_in_this_method": true, "net_moment_μB_per_formula_unit": 1.4, "formation_energy_with_spin_orbit_eV_per_atom": -0.073, "band_gap_with_spin_orbit_eV": 0.0, "states_at_fermi_level_with_spin_orbit_per_eV_per_atom": 0.7, "dimensions_of_bonding": 3, "is_polar": false, "nearest_neighbours_Å": {"Ni–Pt": 2.59, "Ag–Ag": 2.76}, "neighbours": {"Ni": "6 Pt at 2.59 Å and 6 Ni at 2.76 Å [cuboctahedron]", "Pt": "3 Ni at 2.59 Å, 6 Pt at 2.76 Å and 3 Ag at 2.91 Å [cuboctahedron]", "Ag": "6 Ag at 2.76 Å and 6 Pt at 2.91 Å [cuboctahedron]"}, "lowest_mixture_of_other_formulas": [{"formula": "PtAg", "space_group": "R-3m", "share_of_atoms": 0.5, "formation_energy_eV_per_atom": -0.082, "structure_is_from": "the Materials Project"}, {"formula": "NiPt", "space_group": "P4/mmm", "share_of_atoms": 0.5, "formation_energy_eV_per_atom": -0.132, "structure_is_from": "the Materials Project"}], "energy_above_that_mixture_meV_per_atom": 20}, "run_times": {"relaxation_and_ground_state": ["The learned potential PET-OMat, first guess at the structure, which DFT may not use (4 atoms): 8 s on 4 vCPUs (AMD EPYC).", "Our DFT code, r²SCAN single point, 6 runs: from 7 s (4 atoms, 169 k-points, spin-polarised) to 21 s (4 atoms, 1,600 k-points, spin-polarised, light settings) on 4 vCPUs (AMD EPYC), summing to 79 s.", "Our DFT code, r²SCAN single point, 7 runs (spin-polarised): from 10 s (8 atoms, 392 k-points, light settings) to 72 s (16 atoms, 1,156 k-points) on 16 vCPUs (AMD EPYC), summing to 3.5 min.", "Our DFT code, r²SCAN relaxation (4 atoms, 784 k-points, spin-polarised, 5 steps): 18 s on 4 vCPUs (AMD EPYC).", "Our DFT code, r²SCAN relaxation, 4 runs (spin-polarised): from 23 s (4 atoms, 3,456 k-points, 6 steps) to 84 s (16 atoms, 1,156 k-points, 4 steps) on 16 vCPUs (AMD EPYC), summing to 2.9 min.", "Our DFT code, r²SCAN single point with band energies (4 atoms, 4,624 k-points, bands at 338 k-points, spin-polarised): 19 s on 16 vCPUs (AMD EPYC).", "Our DFT code, r²SCAN single point with density of states (4 atoms, 2,646 k-points, spin-polarised): 17 s on 16 vCPUs (AMD EPYC).", "Our DFT code, r²SCAN+SOC single point with density of states (4 atoms, 2,646 k-points): 43 s on 16 vCPUs (AMD EPYC).", "Together these used 2.2 vCPU-hours."]}}